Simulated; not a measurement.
{"material": "amorphous Sb₂₄Ga₁₀S₄₈.₈Se₁₇.₂", "family": "chalcogenide glasses", "design": {"Ge": 0, "As": 0, "Sb": 24, "Si": 0, "Ga": 10, "chalcogens": {"S": 74, "Se": 26}}, "nominal_atomic_percent": {"Sb": 24, "Ga": 10, "S": 48.84, "Se": 17.16}, "method": "One small cell of this glass, which a learned potential quenched from the melt. r²SCAN-D3 in the DFT code relaxed the atoms without spin, in a cell whose volume the potential had set, and HSE06 was run on the result. A gap lies between a cell's highest filled and lowest empty levels at Γ. The gap without tail states leaves about four orbitals per hundred atoms out of each band. The formation energy is from the elements' crystals, with no correction. The quench is many orders of magnitude faster than any real melt's, and the glass has no hydrogen or pores, so a deposited film may be denser or lighter. This composition may crystallise or unmix when it is really melted. In tests r²SCAN-D3 lowered the potential's resting cells by 20 to 75 meV/atom, so the potential's structures are approximate. No glass with Sb and without Ge was compared with measurements. In such selenides this potential has given Sb four Se at 2.72 Å, where measured Ge–Ga–Sb–Se glasses have three at 2.58 Å, so this network may be its artefact.", "check_against_measurements": "None of these values has been checked against measurements.", "atoms_in_the_cell": {"Ga": 8, "S": 38, "Sb": 18, "Se": 13}, "shows_crystalline_order": false, "formation_energy_ev_per_atom": -0.27, "relaxation": {"converged": true, "steps": 79, "energy_change_ev": -5.806, "largest_force_left_ev_per_angstrom": 0.034}, "structure_from_the_learned_potential": {"cubic_cell_side_angstrom": 12.645, "positions_angstrom": {"Ga": [[9.296, 7.411, 1.16], [3.736, 0.702, 8.475], [6.056, 1.853, 11.208], [3.745, 9.052, 2.389], [8.756, 3.729, 0.231], [1.193, 12.105, 6.27], [10.365, 0.486, 6.922], [8.936, 10.015, 11.267]], "S": [[4.428, 11.197, 2.108], [12.588, 10.481, 5.157], [4.128, 2.504, 7.146], [3.093, 11.471, 7.365], [9.503, 7.645, 4.466], [6.998, 9.818, 10.148], [10.351, 8.442, 10.295], [1.754, 0.554, 4.338], [9.666, 11.002, 7.239], [8.466, 6.516, 3.126], [1.706, 8.811, 8.86], [9.577, 5.314, 8.923], [5.205, 8.486, 7.675], [11.546, 7.449, 1.363], [1.828, 8.499, 1.44], [4.988, 0.911, 0.294], [3.794, 10.62, 10.782], [4.978, 2.069, 3.706], [3.3, 9.272, 4.712], [11.427, 12.014, 2.007], [11.474, 7.795, 7.017], [1.368, 1.875, 0.829], [5.892, 0.395, 9.374], [6.617, 10.149, 4.886], [1.755, 6.927, 6.087], [9.449, 2.102, 8.259], [3.637, 4.688, 1.327], [12.494, 0.391, 7.885], [6.968, 3.709, 1.687], [5.447, 7.576, 2.435], [9.91, 11.967, 10.597], [10.39, 1.255, 4.776], [12.153, 3.308, 10.455], [2.388, 1.367, 10.187], [0.613, 3.775, 5.396], [12.479, 3.844, 7.254], [7.025, 0.561, 6.103], [7.876, 0.031, 2.513]], "Sb": [[0.684, 6.636, 8.433], [4.961, 4.511, 3.414], [2.782, 0.094, 12.217], [11.428, 10.754, 9.094], [9.746, 11.712, 3.787], [4.58, 11.492, 4.589], [0.901, 11.266, 3.051], [11.865, 1.657, 12.29], [1.904, 8.853, 11.383], [11.917, 7.373, 3.796], [5.586, 9.539, 12.088], [9.868, 4.068, 6.837], [5.696, 5.486, 0.177], [1.593, 4.303, 11.249], [6.519, 2.403, 7.666], [9.259, 7.605, 8.154], [5.447, 7.944, 5.132], [7.439, 1.941, 4.089]], "Se": [[8.605, 9.691, 0.968], [6.298, 6.775, 8.313], [10.766, 3.256, 1.374], [7.154, 4.325, 5.804], [4.428, 7.337, 11.253], [0.22, 6.559, 11.367], [0.299, 10.885, 11.642], [2.737, 5.008, 9.052], [11.849, 4.713, 3.961], [8.601, 5.986, 11.953], [5.436, 4.062, 10.642], [3.546, 5.724, 5.89], [8.434, 1.911, 11.414]]}}, "structure_relaxed_by_dft": {"cubic_cell_side_angstrom": 12.645, "positions_angstrom": {"Ga": [[9.429, 7.395, 0.756], [3.359, 0.809, 8.123], [5.453, 1.636, 11.295], [3.775, 9.058, 2.948], [8.275, 3.697, 0.573], [0.972, 12.451, 5.851], [10.143, 0.552, 6.78], [9.237, 10.131, 10.73]], "S": [[4.211, 11.194, 3.478], [0.109, 10.693, 4.659], [3.873, 2.614, 6.872], [2.736, 11.606, 7.01], [10.343, 8.419, 3.867], [7.256, 10.367, 9.695], [10.312, 8.382, 9.667], [1.063, 1.332, 4.207], [9.686, 10.989, 7.123], [9.202, 6.892, 3.073], [1.729, 7.709, 9.284], [9.397, 5.525, 8.334], [6.406, 7.779, 7.823], [11.608, 6.77, 1.032], [1.759, 8.627, 2.111], [4.24, 0.376, 0.119], [3.854, 10.32, 10.063], [4.813, 1.827, 3.04], [4.152, 8.06, 4.958], [11.245, 12.051, 1.686], [11.888, 7.677, 6.83], [0.862, 1.63, 0.488], [5.429, 0.488, 9.237], [7.391, 9.646, 4.699], [2.887, 7.687, 7.59], [9.257, 2.189, 8.104], [3.444, 5.207, 1.541], [12.301, 0.571, 7.588], [6.833, 4.688, 2.276], [5.698, 8.182, 1.797], [10.565, 11.931, 10.416], [10.112, 1.312, 4.667], [11.831, 3.73, 11.009], [1.93, 1.227, 9.848], [1.268, 4.827, 5.446], [0.561, 4.261, 7.296], [6.704, 0.405, 5.968], [7.687, 12.5, 2.441]], "Sb": [[12.4, 6.199, 8.759], [4.591, 4.172, 3.468], [2.728, 12.109, 11.163], [11.719, 10.901, 8.541], [9.773, 11.733, 3.612], [5.114, 10.428, 5.624], [0.916, 12.048, 2.714], [11.113, 1.711, 12.483], [2.214, 8.661, 12.353], [12.639, 7.465, 4.344], [5.886, 9.886, 11.612], [9.6, 3.963, 6.487], [5.578, 5.983, 0.406], [0.87, 4.103, 0.088], [6.21, 2.241, 7.596], [9.358, 7.918, 7.444], [6.606, 7.485, 4.083], [7.201, 1.707, 3.886]], "Se": [[8.747, 9.621, 0.381], [6.07, 5.699, 7.862], [10.228, 3.238, 1.789], [7.029, 4.528, 5.733], [5.108, 7.453, 10.924], [0.149, 7.108, 11.87], [0.763, 10.851, 12.039], [2.636, 4.495, 10.746], [12.277, 4.885, 3.949], [8.191, 5.826, 12.006], [4.889, 4.005, 10.965], [3.615, 5.588, 7.451], [7.741, 1.872, 11.798]]}}, "run_times": ["a learned potential's quench at 0.5 K/ps in LAMMPS, 4 melts to a run, 4 runs (399 to 401 atoms): 5,146 to 6,524 s each on 4 vCPUs (AMD EPYC, Intel Xeon).", "a learned potential's quench of 6 small cells in LAMMPS (82 atoms): 293 s on 4 vCPUs (AMD EPYC).", "r²SCAN-D3 relaxation, 6 runs (77 to 82 atoms): 134 to 536 s each on 16 vCPUs (AMD EPYC, Intel Xeon).", "r²SCAN-D3 single point, 6 runs (77 to 82 atoms): 8 to 15 s each on 16 vCPUs (AMD EPYC, Intel Xeon).", "HSE06 single point, 6 runs (77 to 82 atoms): 21 to 29 s each on 16 vCPUs (AMD EPYC)."]}